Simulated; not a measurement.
{"material": "amorphous La₂Ti₂O₇ on GaN", "family": "amorphous insulators on GaN and silicon carbide", "design": {"channel": "GaN", "host": "Ti", "guest": "La", "share": 0.5, "nitrogen": 0}, "what": "one periodic stack of amorphous La₂Ti₂O₇ and GaN(0001), with two interfaces", "formula": "Ga120La18Ti18H18N120O72", "method": "Quenched from the melt with the learned potential PET-MAD, and partly relaxed in r²SCAN with the channel's inner planes held. The barriers use this stack's line-up, HSE06 edges for the channel, and dielectric-dependent PBE0 edges for the vibrating glass. The channel is two mirrored halves, whose backs are capped with hydrogen and face each other across a gap.", "check_against_measurements": {"summary": "Barriers for holes were compared with 18 photoemission values from three groups, mostly of simple oxides on GaN. A change of insulator within one group's values was 0.63 eV off, against 1.03 eV for predicting no change, but among the metal oxides alone it was hardly better than predicting no change. Barriers for electrons failed the same check (1.6 eV off, no better than no change), and oxynitrides, the interface's own dipole and the other properties are unchecked.", "properties": {"barrier for holes": {"bar": "missed, with an error in a change of 0.63 eV, where 0.5 was allowed and predicting no change gives 1.03", "least_change_taken_as_resolved": "0.65 eV"}}, "failed": {"barrier for electrons": "an error in a change of 1.63 eV, against a bar of 0.50 and 1.60 for predicting no change"}}, "known_limit": "Against 12 measured cases on GaN and SiC, ten of this method's conduction edges were within about 0.8 eV, as often high as low. MgO's was about 3 eV too low, and that of an oxide of Al and Ti 1.5 eV too high. So a change in the barrier for electrons between insulators was no better than predicting none.", "caveats": ["By our own rule, a cell is partly crystallised if its cations' strongest Bragg peak is over half a perfect crystal's. Glassy ones have 0.15 to 0.4 of it, and some lie between.", "The hybrid's gaps of these glasses can miss those of real films by about 2 eV either way. Silica's is 9.9 eV against a measured 8.9 (Afanas'ev and Stesmans, 2000), and MgO's barriers on GaN are 2.3 eV for holes and 0.1 for electrons, against a measured 1.2 and 2.8 (Supardan and colleagues, 2019)."], "against_photoemission": "This very pair wasn't compared. In the check's La₂O₃ on GaN, the barrier for holes is 0.97 eV below one group's measured value. In the check's TiO₂ on GaN, the insulator's conduction edge over the channel's valence edge is 0.53 eV above one group's measured value, and the barrier for holes is 0.34 eV above one group's measured value. This design may miss by another amount.", "quench_ps": 13.8, "partly_crystallised": false, "strongest_bragg_peak_of_the_cations": 0.322, "barriers_ev": {"electrons": 1.867, "holes": 0.068}, "r2scan_gap_at_one_k_point_ev": 1.736, "largest_force_left_ev_angstrom": 0.125, "structure_from_learned_potential": {"lattice_angstrom": [[9.567, 5.524, 0.0], [-9.567, 5.524, 0.0], [0.0, 0.0, 46.091]], "sites_fractional": [["Ga", 0.9987, 0.5009, 0.6086], ["Ga", 0.1717, 0.8378, 0.6074], ["Ga", 0.003, 0.0013, 0.6096], ["Ga", 0.1643, 0.3305, 0.6078], ["Ga", 0.3312, 0.664, 0.6067], ["Ga", 0.334, 0.1665, 0.6087], ["Ga", 0.498, 0.4973, 0.6081], ["Ga", 0.6667, 0.8335, 0.6073], ["Ga", 0.5001, 0.0008, 0.6078], ["Ga", 0.6641, 0.3348, 0.6094], ["Ga", 0.8343, 0.6677, 0.611], ["Ga", 0.8352, 0.168, 0.6077], ["N", 0.1644, 0.6663, 0.5946], ["N", 0.3371, 0.0031, 0.5939], ["N", 0.1679, 0.1666, 0.5946], ["N", 0.3314, 0.496, 0.5938], ["N", 0.4991, 0.8333, 0.5945], ["N", 0.4984, 0.3325, 0.5941], ["N", 0.6669, 0.6661, 0.5958], ["N", 0.8355, 0.001, 0.5949], ["N", 0.6681, 0.1688, 0.5953], ["N", 0.8323, 0.501, 0.5957], ["N", 0.0006, 0.8333, 0.5955], ["N", 0.9992, 0.3345, 0.5947], ["Ga", 0.166, 0.6664, 0.5522], ["Ga", 0.3339, 0.0008, 0.5519], ["Ga", 0.1671, 0.1665, 0.5524], ["Ga", 0.3332, 0.4989, 0.5519], ["Ga", 0.4999, 0.8335, 0.552], ["Ga", 0.4996, 0.3329, 0.5522], ["Ga", 0.667, 0.6661, 0.5527], ["Ga", 0.8344, 0.0004, 0.5523], ["Ga", 0.6669, 0.1675, 0.5525], ["Ga", 0.8329, 0.5003, 0.5529], ["Ga", 0.9996, 0.8332, 0.5529], ["Ga", 0.0001, 0.3338, 0.5521], ["N", 0.0, 0.5, 0.5385], ["N", 0.1667, 0.8333, 0.5385], ["N", 0.0, 0.0, 0.5385], ["N", 0.1667, 0.3333, 0.5385], ["N", 0.3333, 0.6667, 0.5385], ["N", 0.3333, 0.1667, 0.5385], ["N", 0.5, 0.5, 0.5385], ["N", 0.6667, 0.8333, 0.5385], ["N", 0.5, 0.0, 0.5385], ["N", 0.6667, 0.3333, 0.5385], ["N", 0.8333, 0.6667, 0.5385], ["N", 0.8333, 0.1667, 0.5385], ["Ga", 0.0, 0.5, 0.496], ["Ga", 0.1667, 0.8333, 0.496], ["Ga", 0.0, 0.0, 0.496], ["Ga", 0.1667, 0.3333, 0.496], ["Ga", 0.3333, 0.6667, 0.496], ["Ga", 0.3333, 0.1667, 0.496], ["Ga", 0.5, 0.5, 0.496], ["Ga", 0.6667, 0.8333, 0.496], ["Ga", 0.5, 0.0, 0.496], ["Ga", 0.6667, 0.3333, 0.496], ["Ga", 0.8333, 0.6667, 0.496], ["Ga", 0.8333, 0.1667, 0.496], ["N", 0.1667, 0.6667, 0.4822], ["N", 0.3333, 1.0, 0.4822], ["N", 0.1667, 0.1667, 0.4822], ["N", 0.3333, 0.5, 0.4822], ["N", 0.5, 0.8333, 0.4822], ["N", 0.5, 0.3333, 0.4822], ["N", 0.6667, 0.6667, 0.4822], ["N", 0.8333, 1.0, 0.4822], ["N", 0.6667, 0.1667, 0.4822], ["N", 0.8333, 0.5, 0.4822], ["N", 0.0, 0.8333, 0.4822], ["N", 1.0, 0.3333, 0.4822], ["Ga", 0.1667, 0.6667, 0.4397], ["Ga", 0.3333, 1.0, 0.4397], ["Ga", 0.1667, 0.1667, 0.4397], ["Ga", 0.3333, 0.5, 0.4397], ["Ga", 0.5, 0.8333, 0.4397], ["Ga", 0.5, 0.3333, 0.4397], ["Ga", 0.6667, 0.6667, 0.4397], ["Ga", 0.8333, 1.0, 0.4397], ["Ga", 0.6667, 0.1667, 0.4397], ["Ga", 0.8333, 0.5, 0.4397], ["Ga", 0.0, 0.8333, 0.4397], ["Ga", 1.0, 0.3333, 0.4397], ["N", 0.0, 0.5, 0.4258], ["N", 0.1667, 0.8333, 0.4258], ["N", 0.0, 0.0, 0.4258], ["N", 0.1667, 0.3333, 0.4258], ["N", 0.3333, 0.6667, 0.4258], ["N", 0.3333, 0.1667, 0.4258], ["N", 0.5, 0.5, 0.4258], ["N", 0.6667, 0.8333, 0.4258], ["N", 0.5, 0.0, 0.4258], ["N", 0.6667, 0.3333, 0.4258], ["N", 0.8333, 0.6667, 0.4258], ["N", 0.8333, 0.1667, 0.4258], ["Ga", 0.0, 0.5, 0.3833], ["Ga", 0.1667, 0.8333, 0.3833], ["Ga", 0.0, 0.0, 0.3833], ["Ga", 0.1667, 0.3333, 0.3833], ["Ga", 0.3333, 0.6667, 0.3833], ["Ga", 0.3333, 0.1667, 0.3833], ["Ga", 0.5, 0.5, 0.3833], ["Ga", 0.6667, 0.8333, 0.3833], ["Ga", 0.5, 0.0, 0.3833], ["Ga", 0.6667, 0.3333, 0.3833], ["Ga", 0.8333, 0.6667, 0.3833], ["Ga", 0.8333, 0.1667, 0.3833], ["N", 0.1667, 0.6667, 0.3695], ["N", 0.3333, 1.0, 0.3695], ["N", 0.1667, 0.1667, 0.3695], ["N", 0.3333, 0.5, 0.3695], ["N", 0.5, 0.8333, 0.3695], ["N", 0.5, 0.3333, 0.3695], ["N", 0.6667, 0.6667, 0.3695], ["N", 0.8333, 1.0, 0.3695], ["N", 0.6667, 0.1667, 0.3695], ["N", 0.8333, 0.5, 0.3695], ["N", 0.0, 0.8333, 0.3695], ["N", 1.0, 0.3333, 0.3695], ["H", 0.3333, 1.0, 0.3473], ["H", 0.1667, 0.1667, 0.3473], ["H", 0.3333, 0.5, 0.3473], ["H", 0.5, 0.8333, 0.3473], ["H", 0.6667, 0.6667, 0.3473], ["H", 0.6667, 0.1667, 0.3473], ["H", 0.8333, 0.5, 0.3473], ["H", 0.0, 0.8333, 0.3473], ["H", 1.0, 0.3333, 0.3473], ["Ga", 0.0043, 0.4983, 0.9981], ["Ga", 0.169, 0.8269, 0.996], ["Ga", 0.001, 0.002, 0.0069], ["Ga", 0.1684, 0.3332, 0.0005], ["Ga", 0.335, 0.6641, 0.0017], ["Ga", 0.3277, 0.1564, 0.9989], ["Ga", 0.5015, 0.5041, 0.0013], ["Ga", 0.6697, 0.8369, 0.9985], ["Ga", 0.5014, 0.997, 0.0083], ["Ga", 0.6599, 0.3288, 0.9974], ["Ga", 0.832, 0.6638, 0.0072], ["Ga", 0.8392, 0.1729, 0.9982], ["N", 0.1665, 0.6657, 0.0139], ["N", 0.3303, 0.9921, 0.0137], ["N", 0.1681, 0.1659, 0.0149], ["N", 0.3328, 0.4982, 0.0151], ["N", 0.5026, 0.8308, 0.0152], ["N", 0.4943, 0.3291, 0.0132], ["N", 0.6705, 0.6719, 0.0151], ["N", 0.8357, 0.0049, 0.0139], ["N", 0.669, 0.1666, 0.0135], ["N", 0.8327, 0.4957, 0.0122], ["N", 0.0036, 0.8331, 0.012], ["N", 0.0026, 0.3348, 0.0145], ["Ga", 0.1664, 0.6662, 0.0559], ["Ga", 0.3311, 0.9991, 0.0569], ["Ga", 0.1688, 0.169, 0.0573], ["Ga", 0.3328, 0.4994, 0.0569], ["Ga", 0.5, 0.8311, 0.0576], ["Ga", 0.4993, 0.3327, 0.0557], ["Ga", 0.6654, 0.6673, 0.0575], ["Ga", 0.8319, 0.0011, 0.0568], ["Ga", 0.6693, 0.1689, 0.0567], ["Ga", 0.8336, 0.4969, 0.0563], ["Ga", 0.0023, 0.8335, 0.0574], ["Ga", 0.0008, 0.3338, 0.0562], ["N", 0.0, 0.5, 0.0702], ["N", 0.1667, 0.8333, 0.0702], ["N", 0.0, 0.0, 0.0702], ["N", 0.1667, 0.3333, 0.0702], ["N", 0.3333, 0.6667, 0.0702], ["N", 0.3333, 0.1667, 0.0702], ["N", 0.5, 0.5, 0.0702], ["N", 0.6667, 0.8333, 0.0702], ["N", 0.5, 0.0, 0.0702], ["N", 0.6667, 0.3333, 0.0702], ["N", 0.8333, 0.6667, 0.0702], ["N", 0.8333, 0.1667, 0.0702], ["Ga", 0.0, 0.5, 0.1127], ["Ga", 0.1667, 0.8333, 0.1127], ["Ga", 0.0, 0.0, 0.1127], ["Ga", 0.1667, 0.3333, 0.1127], ["Ga", 0.3333, 0.6667, 0.1127], ["Ga", 0.3333, 0.1667, 0.1127], ["Ga", 0.5, 0.5, 0.1127], ["Ga", 0.6667, 0.8333, 0.1127], ["Ga", 0.5, 0.0, 0.1127], ["Ga", 0.6667, 0.3333, 0.1127], ["Ga", 0.8333, 0.6667, 0.1127], ["Ga", 0.8333, 0.1667, 0.1127], ["N", 0.1667, 0.6667, 0.1266], ["N", 0.3333, 1.0, 0.1266], ["N", 0.1667, 0.1667, 0.1266], ["N", 0.3333, 0.5, 0.1266], ["N", 0.5, 0.8333, 0.1266], ["N", 0.5, 0.3333, 0.1266], ["N", 0.6667, 0.6667, 0.1266], ["N", 0.8333, 1.0, 0.1266], ["N", 0.6667, 0.1667, 0.1266], ["N", 0.8333, 0.5, 0.1266], ["N", 0.0, 0.8333, 0.1266], ["N", 1.0, 0.3333, 0.1266], ["Ga", 0.1667, 0.6667, 0.169], ["Ga", 0.3333, 1.0, 0.169], ["Ga", 0.1667, 0.1667, 0.169], ["Ga", 0.3333, 0.5, 0.169], ["Ga", 0.5, 0.8333, 0.169], ["Ga", 0.5, 0.3333, 0.169], ["Ga", 0.6667, 0.6667, 0.169], ["Ga", 0.8333, 1.0, 0.169], ["Ga", 0.6667, 0.1667, 0.169], ["Ga", 0.8333, 0.5, 0.169], ["Ga", 0.0, 0.8333, 0.169], ["Ga", 1.0, 0.3333, 0.169], ["N", 0.0, 0.5, 0.1829], ["N", 0.1667, 0.8333, 0.1829], ["N", 0.0, 0.0, 0.1829], ["N", 0.1667, 0.3333, 0.1829], ["N", 0.3333, 0.6667, 0.1829], ["N", 0.3333, 0.1667, 0.1829], ["N", 0.5, 0.5, 0.1829], ["N", 0.6667, 0.8333, 0.1829], ["N", 0.5, 0.0, 0.1829], ["N", 0.6667, 0.3333, 0.1829], ["N", 0.8333, 0.6667, 0.1829], ["N", 0.8333, 0.1667, 0.1829], ["Ga", 0.0, 0.5, 0.2254], ["Ga", 0.1667, 0.8333, 0.2254], ["Ga", 0.0, 0.0, 0.2254], ["Ga", 0.1667, 0.3333, 0.2254], ["Ga", 0.3333, 0.6667, 0.2254], ["Ga", 0.3333, 0.1667, 0.2254], ["Ga", 0.5, 0.5, 0.2254], ["Ga", 0.6667, 0.8333, 0.2254], ["Ga", 0.5, 0.0, 0.2254], ["Ga", 0.6667, 0.3333, 0.2254], ["Ga", 0.8333, 0.6667, 0.2254], ["Ga", 0.8333, 0.1667, 0.2254], ["N", 0.1667, 0.6667, 0.2393], ["N", 0.3333, 1.0, 0.2393], ["N", 0.1667, 0.1667, 0.2393], ["N", 0.3333, 0.5, 0.2393], ["N", 0.5, 0.8333, 0.2393], ["N", 0.5, 0.3333, 0.2393], ["N", 0.6667, 0.6667, 0.2393], ["N", 0.8333, 1.0, 0.2393], ["N", 0.6667, 0.1667, 0.2393], ["N", 0.8333, 0.5, 0.2393], ["N", 0.0, 0.8333, 0.2393], ["N", 1.0, 0.3333, 0.2393], ["H", 0.3333, 1.0, 0.2614], ["H", 0.1667, 0.1667, 0.2614], ["H", 0.3333, 0.5, 0.2614], ["H", 0.5, 0.8333, 0.2614], ["H", 0.6667, 0.6667, 0.2614], ["H", 0.6667, 0.1667, 0.2614], ["H", 0.8333, 0.5, 0.2614], ["H", 0.0, 0.8333, 0.2614], ["H", 1.0, 0.3333, 0.2614], ["O", 0.9767, 0.2253, 0.9069], ["O", 0.8624, 0.2192, 0.9597], ["La", 0.6397, 0.0912, 0.8134], ["O", 0.615, 0.943, 0.9023], ["O", 0.8772, 0.9352, 0.7611], ["O", 0.3914, 0.9561, 0.8639], ["Ti", 0.571, 0.2403, 0.7334], ["O", 0.1645, 0.314, 0.9607], ["Ti", 0.0393, 0.3357, 0.9384], ["O", 0.9143, 0.3096, 0.7037], ["O", 0.3232, 0.6281, 0.6453], ["O", 0.5174, 0.5402, 0.9632], ["O", 0.0166, 0.5853, 0.7219], ["Ti", 0.1494, 0.1268, 0.6764], ["O", 0.4387, 0.4494, 0.8363], ["O", 0.3099, 0.3107, 0.6885], ["O", 0.5159, 0.0054, 0.6492], ["Ti", 0.4958, 0.3232, 0.672], ["O", 0.9879, 0.4863, 0.6498], ["O", 0.8773, 0.7571, 0.7179], ["O", 0.1676, 0.5018, 0.9162], ["O", 0.8473, 0.1294, 0.7882], ["O", 0.0333, 0.503, 0.9586], ["Ti", 0.9099, 0.5369, 0.7548], ["La", 0.6754, 0.1828, 0.9247], ["O", 0.0379, 0.1024, 0.7072], ["O", 0.4373, 0.2543, 0.7532], ["O", 0.1079, 0.8832, 0.8735], ["O", 0.5974, 0.8939, 0.8441], ["O", 0.1876, 0.9881, 0.6926], ["Ti", 0.4762, 0.8535, 0.8753], ["O", 0.6291, 0.3048, 0.9592], ["O", 0.6021, 0.1052, 0.7468], ["La", 0.2083, 0.4352, 0.8681], ["O", 0.7085, 0.7035, 0.7962], ["O", 0.344, 0.4521, 0.7819], ["O", 0.0085, 0.47, 0.8549], ["Ti", 0.3482, 0.9913, 0.6731], ["O", 0.0261, 0.0195, 0.6489], ["La", 0.5745, 0.7104, 0.926], ["Ti", 0.1072, 0.473, 0.7297], ["O", 0.3508, 0.6786, 0.9621], ["O", 0.8435, 0.6785, 0.6511], ["O", 0.157, 0.8242, 0.8169], ["Ti", 0.6742, 0.0054, 0.664], ["O", 0.616, 0.5164, 0.9092], ["Ti", 0.7736, 0.7469, 0.7583], ["Ti", 0.1714, 0.4396, 0.7897], ["Ti", 0.2141, 0.6605, 0.9388], ["O", 0.2598, 0.8804, 0.7543], ["O", 0.4848, 0.1653, 0.6958], ["Ti", 0.2479, 0.9646, 0.8465], ["O", 0.141, 0.3196, 0.6486], ["O", 0.2093, 0.8543, 0.6466], ["O", 0.1021, 0.3227, 0.7484], ["La", 0.8446, 0.6258, 0.9034], ["O", 0.6736, 0.8561, 0.6478], ["O", 0.7693, 0.3691, 0.8943], ["O", 0.6093, 0.6914, 0.7401], ["O", 0.454, 0.8423, 0.7874], ["La", 0.685, 0.6901, 0.6857], ["O", 0.2734, 0.5946, 0.7446], ["O", 0.6323, 0.3403, 0.6482], ["O", 0.8347, 0.1691, 0.6498], ["O", 0.6736, 0.9632, 0.701], ["O", 0.6752, 0.3057, 0.8321], ["La", 0.26, 0.9728, 0.9169], ["O", 0.5835, 0.4428, 0.7026], ["La", 0.3514, 0.255, 0.8027], ["O", 0.7919, 0.5839, 0.8575], ["O", 0.2826, 0.1069, 0.9611], ["La", 0.4525, 0.8265, 0.7329], ["La", 0.8587, 0.1276, 0.7363], ["O", 0.4187, 0.6686, 0.8739], ["Ti", 0.829, 0.3527, 0.8575], ["O", 0.1294, 0.0858, 0.784], ["La", 0.3953, 0.4409, 0.7329], ["La", 0.4129, 0.332, 0.9375], ["Ti", 0.9851, 0.0976, 0.8018], ["La", 0.9103, 0.7412, 0.8244], ["O", 0.4804, 0.4824, 0.6486], ["O", 0.737, 0.3958, 0.7473], ["O", 0.3216, 0.3453, 0.8947], ["Ti", 0.9968, 0.3463, 0.6687], ["O", 0.3979, 0.0492, 0.806], ["O", 0.3345, 0.8588, 0.696], ["O", 0.2936, 0.1445, 0.8479], ["O", 0.0166, 0.4744, 0.7721], ["O", 0.4659, 0.1701, 0.9093], ["La", 0.5279, 0.36, 0.8691], ["Ti", 0.3269, 0.4997, 0.6673], ["O", 0.2447, 0.5718, 0.8158], ["O", 0.914, 0.6891, 0.7721], ["La", 0.0954, 0.9584, 0.7403], ["O", 0.6807, 0.8687, 0.9609], ["O", 0.9254, 0.9749, 0.8314], ["Ti", 0.3066, 0.8757, 0.7906], ["O", 0.3361, 0.1559, 0.6492], ["O", 0.1106, 0.2832, 0.8151], ["O", 0.4423, 0.6127, 0.6954], ["O", 0.8011, 0.8103, 0.9033], ["La", 0.8443, 0.0092, 0.8786], ["O", 0.1567, 0.7923, 0.9566], ["La", 0.4944, 0.6643, 0.8171], ["O", 0.8022, 0.1755, 0.8547], ["O", 0.3148, 0.7953, 0.9119], ["O", 0.1657, 0.4674, 0.6918], ["La", 0.0297, 0.7121, 0.679]]}, "structure_after_r2scan": {"lattice_angstrom": [[9.567, 5.524, 0.0], [-9.567, 5.524, 0.0], [0.0, 0.0, 46.091]], "sites_fractional": [["Ga", 0.9984, 0.5016, 0.6087], ["Ga", 0.1718, 0.8396, 0.6076], ["Ga", 0.0028, 0.0028, 0.6098], ["Ga", 0.1637, 0.331, 0.6083], ["Ga", 0.3307, 0.6648, 0.607], ["Ga", 0.334, 0.1683, 0.6089], ["Ga", 0.4971, 0.4984, 0.6083], ["Ga", 0.6665, 0.8353, 0.6076], ["Ga", 0.4998, 0.0022, 0.6083], ["Ga", 0.6637, 0.3365, 0.6097], ["Ga", 0.834, 0.6694, 0.6114], ["Ga", 0.8347, 0.169, 0.608], ["N", 0.1643, 0.6677, 0.5946], ["N", 0.3374, 0.0047, 0.5939], ["N", 0.1678, 0.1679, 0.5945], ["N", 0.3307, 0.4969, 0.5938], ["N", 0.4987, 0.8345, 0.5946], ["N", 0.4985, 0.3342, 0.594], ["N", 0.6666, 0.6676, 0.5959], ["N", 0.8352, 0.0023, 0.5949], ["N", 0.6678, 0.1701, 0.5954], ["N", 0.8322, 0.5026, 0.5957], ["N", 0.0005, 0.8348, 0.5955], ["N", 0.9991, 0.3355, 0.5947], ["Ga", 0.1659, 0.6666, 0.5524], ["Ga", 0.3341, 0.0011, 0.5521], ["Ga", 0.1671, 0.1668, 0.5526], ["Ga", 0.333, 0.4989, 0.5521], ["Ga", 0.4998, 0.8337, 0.5523], ["Ga", 0.4995, 0.3331, 0.5524], ["Ga", 0.6671, 0.6664, 0.553], ["Ga", 0.8344, 0.0006, 0.5526], ["Ga", 0.6668, 0.1677, 0.5528], ["Ga", 0.8329, 0.5006, 0.5532], ["Ga", 0.9995, 0.8334, 0.5531], ["Ga", 0.0002, 0.3338, 0.5524], ["N", 0.0, 0.5, 0.5385], ["N", 0.1667, 0.8333, 0.5385], ["N", 0.0, 0.0, 0.5385], ["N", 0.1667, 0.3333, 0.5385], ["N", 0.3333, 0.6667, 0.5385], ["N", 0.3333, 0.1667, 0.5385], ["N", 0.5, 0.5, 0.5385], ["N", 0.6667, 0.8333, 0.5385], ["N", 0.5, 0.0, 0.5385], ["N", 0.6667, 0.3333, 0.5385], ["N", 0.8333, 0.6667, 0.5385], ["N", 0.8333, 0.1667, 0.5385], ["Ga", 0.0, 0.5, 0.496], ["Ga", 0.1667, 0.8333, 0.496], ["Ga", 0.0, 0.0, 0.496], ["Ga", 0.1667, 0.3333, 0.496], ["Ga", 0.3333, 0.6667, 0.496], ["Ga", 0.3333, 0.1667, 0.496], ["Ga", 0.5, 0.5, 0.496], ["Ga", 0.6667, 0.8333, 0.496], ["Ga", 0.5, 0.0, 0.496], ["Ga", 0.6667, 0.3333, 0.496], ["Ga", 0.8333, 0.6667, 0.496], ["Ga", 0.8333, 0.1667, 0.496], ["N", 0.1667, 0.6667, 0.4822], ["N", 0.3333, 1.0, 0.4822], ["N", 0.1667, 0.1667, 0.4822], ["N", 0.3333, 0.5, 0.4822], ["N", 0.5, 0.8333, 0.4822], ["N", 0.5, 0.3333, 0.4822], ["N", 0.6667, 0.6667, 0.4822], ["N", 0.8333, 1.0, 0.4822], ["N", 0.6667, 0.1667, 0.4822], ["N", 0.8333, 0.5, 0.4822], ["N", 0.0, 0.8333, 0.4822], ["N", 1.0, 0.3333, 0.4822], ["Ga", 0.1667, 0.6667, 0.4397], ["Ga", 0.3333, 1.0, 0.4397], ["Ga", 0.1667, 0.1667, 0.4397], ["Ga", 0.3333, 0.5, 0.4397], ["Ga", 0.5, 0.8333, 0.4397], ["Ga", 0.5, 0.3333, 0.4397], ["Ga", 0.6667, 0.6667, 0.4397], ["Ga", 0.8333, 1.0, 0.4397], ["Ga", 0.6667, 0.1667, 0.4397], ["Ga", 0.8333, 0.5, 0.4397], ["Ga", 0.0, 0.8333, 0.4397], ["Ga", 1.0, 0.3333, 0.4397], ["N", 0.0, 0.5, 0.4258], ["N", 0.1667, 0.8333, 0.4258], ["N", 0.0, 0.0, 0.4258], ["N", 0.1667, 0.3333, 0.4258], ["N", 0.3333, 0.6667, 0.4258], ["N", 0.3333, 0.1667, 0.4258], ["N", 0.5, 0.5, 0.4258], ["N", 0.6667, 0.8333, 0.4258], ["N", 0.5, 0.0, 0.4258], ["N", 0.6667, 0.3333, 0.4258], ["N", 0.8333, 0.6667, 0.4258], ["N", 0.8333, 0.1667, 0.4258], ["Ga", 0.0, 0.5, 0.3833], ["Ga", 0.1667, 0.8333, 0.3833], ["Ga", 0.0, 0.0, 0.3833], ["Ga", 0.1667, 0.3333, 0.3833], ["Ga", 0.3333, 0.6667, 0.3833], ["Ga", 0.3333, 0.1667, 0.3833], ["Ga", 0.5, 0.5, 0.3833], ["Ga", 0.6667, 0.8333, 0.3833], ["Ga", 0.5, 0.0, 0.3833], ["Ga", 0.6667, 0.3333, 0.3833], ["Ga", 0.8333, 0.6667, 0.3833], ["Ga", 0.8333, 0.1667, 0.3833], ["N", 0.1667, 0.6667, 0.3695], ["N", 0.3333, 1.0, 0.3695], ["N", 0.1667, 0.1667, 0.3695], ["N", 0.3333, 0.5, 0.3695], ["N", 0.5, 0.8333, 0.3695], ["N", 0.5, 0.3333, 0.3695], ["N", 0.6667, 0.6667, 0.3695], ["N", 0.8333, 1.0, 0.3695], ["N", 0.6667, 0.1667, 0.3695], ["N", 0.8333, 0.5, 0.3695], ["N", 0.0, 0.8333, 0.3695], ["N", 1.0, 0.3333, 0.3695], ["H", 0.3333, 1.0, 0.3473], ["H", 0.1667, 0.1667, 0.3473], ["H", 0.3333, 0.5, 0.3473], ["H", 0.5, 0.8333, 0.3473], ["H", 0.6667, 0.6667, 0.3473], ["H", 0.6667, 0.1667, 0.3473], ["H", 0.8333, 0.5, 0.3473], ["H", 0.0, 0.8333, 0.3473], ["H", 1.0, 0.3333, 0.3473], ["Ga", 0.0043, 0.499, 0.9981], ["Ga", 0.1674, 0.8264, 0.9956], ["Ga", 0.9992, 0.0016, 0.0042], ["Ga", 0.1671, 0.3326, 1.0], ["Ga", 0.336, 0.6645, 0.0002], ["Ga", 0.3261, 0.1543, 0.9987], ["Ga", 0.4994, 0.5017, 0.0014], ["Ga", 0.6765, 0.8328, 0.998], ["Ga", 0.5029, 0.9988, 0.0069], ["Ga", 0.6575, 0.3269, 0.997], ["Ga", 0.8294, 0.6653, 0.0052], ["Ga", 0.8391, 0.1747, 0.9976], ["N", 0.1683, 0.6666, 0.0137], ["N", 0.3307, 0.9906, 0.0137], ["N", 0.1661, 0.1647, 0.0147], ["N", 0.331, 0.4985, 0.0149], ["N", 0.5074, 0.8325, 0.0134], ["N", 0.4923, 0.3271, 0.0134], ["N", 0.6673, 0.6664, 0.0162], ["N", 0.8355, 0.0062, 0.0136], ["N", 0.6697, 0.1673, 0.0138], ["N", 0.8317, 0.497, 0.0116], ["N", 0.0023, 0.8332, 0.012], ["N", 0.0021, 0.3349, 0.0144], ["Ga", 0.1667, 0.6664, 0.0555], ["Ga", 0.3313, 0.9988, 0.0564], ["Ga", 0.1678, 0.1683, 0.0567], ["Ga", 0.3323, 0.4994, 0.0565], ["Ga", 0.5008, 0.8313, 0.0565], ["Ga", 0.4989, 0.3324, 0.0554], ["Ga", 0.6655, 0.6665, 0.0575], ["Ga", 0.8325, 0.0016, 0.0561], ["Ga", 0.6693, 0.1687, 0.0564], ["Ga", 0.8333, 0.4976, 0.0556], ["Ga", 0.0019, 0.8337, 0.0566], ["Ga", 0.0006, 0.3337, 0.0559], ["N", 0.0, 0.5, 0.0702], ["N", 0.1667, 0.8333, 0.0702], ["N", 0.0, 0.0, 0.0702], ["N", 0.1667, 0.3333, 0.0702], ["N", 0.3333, 0.6667, 0.0702], ["N", 0.3333, 0.1667, 0.0702], ["N", 0.5, 0.5, 0.0702], ["N", 0.6667, 0.8333, 0.0702], ["N", 0.5, 0.0, 0.0702], ["N", 0.6667, 0.3333, 0.0702], ["N", 0.8333, 0.6667, 0.0702], ["N", 0.8333, 0.1667, 0.0702], ["Ga", 0.0, 0.5, 0.1127], ["Ga", 0.1667, 0.8333, 0.1127], ["Ga", 0.0, 0.0, 0.1127], ["Ga", 0.1667, 0.3333, 0.1127], ["Ga", 0.3333, 0.6667, 0.1127], ["Ga", 0.3333, 0.1667, 0.1127], ["Ga", 0.5, 0.5, 0.1127], ["Ga", 0.6667, 0.8333, 0.1127], ["Ga", 0.5, 0.0, 0.1127], ["Ga", 0.6667, 0.3333, 0.1127], ["Ga", 0.8333, 0.6667, 0.1127], ["Ga", 0.8333, 0.1667, 0.1127], ["N", 0.1667, 0.6667, 0.1266], ["N", 0.3333, 1.0, 0.1266], ["N", 0.1667, 0.1667, 0.1266], ["N", 0.3333, 0.5, 0.1266], ["N", 0.5, 0.8333, 0.1266], ["N", 0.5, 0.3333, 0.1266], ["N", 0.6667, 0.6667, 0.1266], ["N", 0.8333, 1.0, 0.1266], ["N", 0.6667, 0.1667, 0.1266], ["N", 0.8333, 0.5, 0.1266], ["N", 0.0, 0.8333, 0.1266], ["N", 1.0, 0.3333, 0.1266], ["Ga", 0.1667, 0.6667, 0.169], ["Ga", 0.3333, 1.0, 0.169], ["Ga", 0.1667, 0.1667, 0.169], ["Ga", 0.3333, 0.5, 0.169], ["Ga", 0.5, 0.8333, 0.169], ["Ga", 0.5, 0.3333, 0.169], ["Ga", 0.6667, 0.6667, 0.169], ["Ga", 0.8333, 1.0, 0.169], ["Ga", 0.6667, 0.1667, 0.169], ["Ga", 0.8333, 0.5, 0.169], ["Ga", 0.0, 0.8333, 0.169], ["Ga", 1.0, 0.3333, 0.169], ["N", 0.0, 0.5, 0.1829], ["N", 0.1667, 0.8333, 0.1829], ["N", 0.0, 0.0, 0.1829], ["N", 0.1667, 0.3333, 0.1829], ["N", 0.3333, 0.6667, 0.1829], ["N", 0.3333, 0.1667, 0.1829], ["N", 0.5, 0.5, 0.1829], ["N", 0.6667, 0.8333, 0.1829], ["N", 0.5, 0.0, 0.1829], ["N", 0.6667, 0.3333, 0.1829], ["N", 0.8333, 0.6667, 0.1829], ["N", 0.8333, 0.1667, 0.1829], ["Ga", 0.0, 0.5, 0.2254], ["Ga", 0.1667, 0.8333, 0.2254], ["Ga", 0.0, 0.0, 0.2254], ["Ga", 0.1667, 0.3333, 0.2254], ["Ga", 0.3333, 0.6667, 0.2254], ["Ga", 0.3333, 0.1667, 0.2254], ["Ga", 0.5, 0.5, 0.2254], ["Ga", 0.6667, 0.8333, 0.2254], ["Ga", 0.5, 0.0, 0.2254], ["Ga", 0.6667, 0.3333, 0.2254], ["Ga", 0.8333, 0.6667, 0.2254], ["Ga", 0.8333, 0.1667, 0.2254], ["N", 0.1667, 0.6667, 0.2393], ["N", 0.3333, 1.0, 0.2393], ["N", 0.1667, 0.1667, 0.2393], ["N", 0.3333, 0.5, 0.2393], ["N", 0.5, 0.8333, 0.2393], ["N", 0.5, 0.3333, 0.2393], ["N", 0.6667, 0.6667, 0.2393], ["N", 0.8333, 1.0, 0.2393], ["N", 0.6667, 0.1667, 0.2393], ["N", 0.8333, 0.5, 0.2393], ["N", 0.0, 0.8333, 0.2393], ["N", 1.0, 0.3333, 0.2393], ["H", 0.3333, 1.0, 0.2614], ["H", 0.1667, 0.1667, 0.2614], ["H", 0.3333, 0.5, 0.2614], ["H", 0.5, 0.8333, 0.2614], ["H", 0.6667, 0.6667, 0.2614], ["H", 0.6667, 0.1667, 0.2614], ["H", 0.8333, 0.5, 0.2614], ["H", 0.0, 0.8333, 0.2614], ["H", 1.0, 0.3333, 0.2614], ["O", 0.983, 0.2205, 0.9066], ["O", 0.8567, 0.2111, 0.9588], ["La", 0.6245, 0.0919, 0.8182], ["O", 0.6002, 0.9274, 0.9055], ["O", 0.8719, 0.9449, 0.7632], ["O", 0.388, 0.9515, 0.8631], ["Ti", 0.5675, 0.2441, 0.7333], ["O", 0.1627, 0.3116, 0.9605], ["Ti", 0.0367, 0.3314, 0.9375], ["O", 0.9075, 0.3123, 0.7035], ["O", 0.3186, 0.6286, 0.6453], ["O", 0.5088, 0.5321, 0.9635], ["O", 0.0136, 0.5908, 0.722], ["Ti", 0.1446, 0.1349, 0.6766], ["O", 0.424, 0.4464, 0.8371], ["O", 0.3099, 0.3176, 0.6887], ["O", 0.5156, 0.0101, 0.6493], ["Ti", 0.4966, 0.3309, 0.6719], ["O", 0.9879, 0.4892, 0.6496], ["O", 0.8697, 0.7634, 0.7202], ["O", 0.1592, 0.4983, 0.9157], ["O", 0.8337, 0.1305, 0.7907], ["O", 0.0342, 0.5004, 0.9593], ["Ti", 0.9059, 0.5429, 0.755], ["La", 0.6774, 0.1858, 0.9209], ["O", 0.0323, 0.1099, 0.7068], ["O", 0.4334, 0.257, 0.753], ["O", 0.1047, 0.8783, 0.8744], ["O", 0.5946, 0.8906, 0.8463], ["O", 0.186, 0.9969, 0.6924], ["Ti", 0.4674, 0.8457, 0.8769], ["O", 0.6133, 0.2858, 0.9598], ["O", 0.5977, 0.1066, 0.7454], ["La", 0.2029, 0.4259, 0.8674], ["O", 0.7029, 0.7057, 0.7976], ["O", 0.3351, 0.4518, 0.7819], ["O", 0.9912, 0.4212, 0.8508], ["Ti", 0.3455, 0.999, 0.6738], ["O", 0.0233, 0.0242, 0.6488], ["La", 0.5801, 0.7027, 0.9254], ["Ti", 0.104, 0.4784, 0.7302], ["O", 0.3553, 0.6849, 0.9609], ["O", 0.8442, 0.6831, 0.6514], ["O", 0.1478, 0.8222, 0.8174], ["Ti", 0.6729, 0.0089, 0.6643], ["O", 0.6184, 0.5171, 0.9093], ["Ti", 0.7679, 0.754, 0.7597], ["Ti", 0.1594, 0.4315, 0.7906], ["Ti", 0.2084, 0.6563, 0.9386], ["O", 0.2523, 0.8806, 0.7543], ["O", 0.4834, 0.1726, 0.6954], ["Ti", 0.2434, 0.9623, 0.8467], ["O", 0.1391, 0.3196, 0.6488], ["O", 0.2077, 0.8587, 0.6466], ["O", 0.0925, 0.3258, 0.7494], ["La", 0.8526, 0.6348, 0.9033], ["O", 0.6719, 0.8599, 0.6478], ["O", 0.8037, 0.3966, 0.8997], ["O", 0.6042, 0.6989, 0.7413], ["O", 0.4434, 0.8402, 0.7877], ["La", 0.6856, 0.6991, 0.6866], ["O", 0.2724, 0.5987, 0.7433], ["O", 0.6338, 0.3478, 0.6482], ["O", 0.8331, 0.1712, 0.6495], ["O", 0.673, 0.9656, 0.7013], ["O", 0.6612, 0.3056, 0.8332], ["La", 0.2555, 0.9708, 0.9164], ["O", 0.5844, 0.4514, 0.7022], ["La", 0.3368, 0.25, 0.8023], ["O", 0.817, 0.5629, 0.8571], ["O", 0.2733, 0.0994, 0.9616], ["La", 0.45, 0.832, 0.7333], ["La", 0.8458, 0.1353, 0.738], ["O", 0.409, 0.6624, 0.8742], ["Ti", 0.8201, 0.3693, 0.8596], ["O", 0.1217, 0.076, 0.7838], ["La", 0.3956, 0.4481, 0.7333], ["La", 0.4099, 0.3259, 0.938], ["Ti", 0.9705, 0.0869, 0.8002], ["La", 0.9045, 0.7421, 0.8251], ["O", 0.4773, 0.4851, 0.6484], ["O", 0.7354, 0.3992, 0.7467], ["O", 0.3222, 0.3455, 0.896], ["Ti", 0.9949, 0.3482, 0.6692], ["O", 0.3881, 0.0479, 0.8061], ["O", 0.3301, 0.8645, 0.6961], ["O", 0.2889, 0.142, 0.8485], ["O", 0.0115, 0.48, 0.7721], ["O", 0.4627, 0.1695, 0.9081], ["La", 0.5161, 0.3584, 0.8687], ["Ti", 0.325, 0.5027, 0.668], ["O", 0.2342, 0.5655, 0.8168], ["O", 0.9082, 0.6933, 0.7731], ["La", 0.0871, 0.9574, 0.7399], ["O", 0.7352, 0.8296, 0.9622], ["O", 0.9169, 0.9738, 0.8312], ["Ti", 0.2973, 0.8745, 0.7906], ["O", 0.3373, 0.1625, 0.6489], ["O", 0.1059, 0.2735, 0.8139], ["O", 0.442, 0.6191, 0.6953], ["O", 0.7895, 0.8043, 0.8965], ["La", 0.8278, 0.0108, 0.8767], ["O", 0.1505, 0.788, 0.9565], ["La", 0.4821, 0.6633, 0.8171], ["O", 0.7462, 0.1712, 0.8664], ["O", 0.2997, 0.7874, 0.9108], ["O", 0.1613, 0.4684, 0.6919], ["La", 0.032, 0.7116, 0.6782]]}, "definitions": "The barrier for holes is the channel's valence edge less the insulator's, and that for electrons is the insulator's conduction edge less the channel's. By our own rule, the glass's valence edge passes over one filled level for every 20 anions, which in oxides usually puts it 0.2 to 0.7 eV under the highest, and with nitrogen can put it further. Its conduction edge passes over up to as many empty levels that are spread over fewer than ten atoms.", "run_times": ["r²SCAN and HSE06 on the channel's crystal (4 atoms): 11 s on 16 vCPUs (Intel Xeon).", "melt, quench and vibrations of the glass with PET-MAD, 6 runs (99 atoms): 1,944 to 2,293 s each on 4 vCPUs (AMD EPYC).", "r²SCAN relaxation of the glass in the DFT code, 6 runs (99 atoms): 175 to 718 s each on 16 vCPUs (AMD EPYC, Intel Xeon).", "levels of the glass in the DFT code, once with HSE06 and twice with dielectric-dependent PBE0, 6 runs (99 atoms): 275 to 429 s each on 16 vCPUs (AMD EPYC, Intel Xeon).", "melt and quench of the insulator on the channel with PET-MAD, 10 runs (276 atoms): 981 to 1,899 s each on 16 vCPUs (AMD EPYC).", "r²SCAN relaxation of the stack in the DFT code, 10 runs (366 atoms): 310 to 1,060 s each on 16 vCPUs (AMD EPYC, Intel Xeon)."]}